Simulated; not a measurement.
{"formula": "MgWO4", "space_group": "P2/c", "property": "the bulk modulus, at the volume where the RPA's energy is least", "method": {"name": "the RPA on the bulk modulus, starting from the crystal as relaxed in r²SCAN", "program": "VASP 6.6.1; our DFT code", "by_quantity": ["bulk modulus: RPA"], "in_general": "Exact exchange plus correlation in the random-phase approximation (RPA), on r²SCAN's orbitals, at five volumes, without vibrations. The ground state's own method gives the curve's shape. Against measurements listed by Goldzak et al. (2022) and Levämäki et al. (2014), it missed on average by 2% for seven simple insulators, 4% for ten nonmagnetic transition metals and 7% for five soft metals. r²SCAN missed by 3, 8 and 6%. VASP gives the exchange and correlation energies, or our DFT code for a soft metal, and in a check the other repeats them. Our own scripts choose the cells, combine and extrapolate the runs, and fit the curve.", "caveats": ["VASP freezes the 4f shell of W, which can tilt the RPA's energy with the volume. In our tests at two volumes 15% apart, VASP favoured the smaller more than a second program, our DFT code, did, by 25 meV per atom in HfO₂, 11 in KTaO₃ and 15 in WO₃.", "The error allows for that.", "The error is judged from the energies' scatter and their changes with the settings, and from the error of the volume, on which a modulus depends steeply. It leaves out the RPA's own error."]}, "notes": ["VASP calculated the energy by the RPA, with exact exchange, on r²SCAN's orbitals, at 8.95, 9.89, 10.93, 12.08 and 13.35 Å³ per atom. The cell's shape changes as it does under a slight pressure in r²SCAN. At each volume, r²SCAN relaxed the atoms.", "VASP freezes the 4f shell of W, which can tilt the RPA's energy with the volume. In our tests at two volumes 15% apart, VASP favoured the smaller more than a second program, our DFT code, did, by 25 meV per atom in HfO₂, 11 in KTaO₃ and 15 in WO₃. The error allows for that.", "The error is judged from the energies' scatter and their changes with the settings, and from the error of the volume, on which a modulus depends steeply. It leaves out the RPA's own error. The calculations went as far as 36 k-points."], "values": {"bulk_modulus_by_the_RPA_in_GPa": 151}, "structure": {"cell": {"a": 4.685, "b": 5.687, "c": 4.923, "beta": 90.5}, "sites": [["Mg", "2e", 0, 0.1712, 0.25], ["W", "2f", 0.5, 0.6827, 0.25], ["O", "4g", 0.243, 0.1229, 0.5995], ["O", "4g", 0.284, 0.3925, 0.0634]], "relaxed_in": "r²SCAN", "starting_structure": "a measured one from the Crystallography Open Database"}, "notes_on_the_results": {"notes": ["Bulk modulus by the RPA: 151 ± 12 GPa, at zero pressure and without vibrations. That is at 10.88 Å³ per atom, where its energy is least.", "From the same cells r²SCAN gives 151 GPa, at its own 10.93 Å³ per atom.", "At those volumes the RPA's energy lies 235, 51, 0, 46 and 148 meV per atom above the lowest of them, and r²SCAN's figures are 243, 56, 0, 45 and 148.", "r²SCAN's curve is scaled and tilted to fit the RPA's energies, which scatter about it by 0.9 meV per atom. The symmetry is kept, so nothing here tests whether the crystal is stable."], "on_the_method": {"uncertainty_of_the_calculation": {"bulk modulus": "12 GPa"}}}, "run_times": {"this_calculation": ["Our DFT code, r²SCAN relaxation in a fixed cell, 9 runs (12 atoms, 300 k-points): from 16 s (2 steps) to 86 s (7 steps) on 16 vCPUs, summing to 6.5 min."]}}